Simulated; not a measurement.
{"formula": "Pd5Ga3", "space_group": "Cmmm", "property": "plasma frequency and Fermi velocity", "method": {"name": "r²SCAN", "program": "The DFT code and BoltzTraP2 26.3.1", "known_error": "In our tests on 28 metals, its plasma frequencies missed the measured ones by 13% in the median and were mostly too high, most of all in the magnets Fe and FeSn, at 1.7 and 2.6 times the measured."}, "notes": ["BoltzTraP2 interpolated the bands from 1969 irreducible k-points. The sums over the Fermi surface are at 300 K, without spin–orbit coupling. The plasma frequency is Drude's, unscreened. All electrons are taken to have one mean free path λ, which isn't calculated. Correlations that make electrons heavier are left out."], "caution": "The crystal's structure or ground state is in some doubt; see the notes after the results.", "values": {"plasma_frequency_eV": 4.74, "rms_fermi_velocity_1e5_m_per_s": 6.16, "resistivity_times_mean_free_path_1e-16_ohm_m2": 14.7, "lowest_plasma_frequency_eV": 4.46, "highest_plasma_frequency_eV": 5.07, "resistivity_times_mean_free_path_along_best_axis_1e-16_ohm_m2": 12.9, "resistivity_times_mean_free_path_along_worst_axis_1e-16_ohm_m2": 16.5}, "structure": {"cell": {"a": 7.273, "b": 8.133, "c": 3.941}, "sites": [["Pd", "2a", 0, 0, 0], ["Pd", "4e", 0.25, 0.25, 0], ["Pd", "4h", 0.2896, 0, 0.5], ["Ga", "2b", 0.5, 0, 0], ["Ga", "4j", 0, 0.2118, 0.5]], "relaxed_in": "r²SCAN", "starting_structure": "a calculated one from the Alexandria database"}, "ground_state": {"method": "r²SCAN", "program": "dft", "energy_above_hull_meV_per_atom": 29, "magnetic_order": "none"}, "notes_on_the_results": {"notes": ["The plasma frequency is 5.07 eV along a, 4.66 along c and 4.46 along b, with a root mean square of 4.74. On their own k-mesh, these sums have 0.33 states per eV and atom at the Fermi level.", "The resistivity times λ is 12.9 × 10⁻¹⁶ Ω m² along a, 15.1 along c and 16.5 along b, with a harmonic mean of 14.7.", "The remaining notes are on the crystal's structure and ground state.", "Another structure of this formula, one from the Materials Project in space group Pbam, lies 16 meV per atom below the crystal."]}, "run_times": {"this_property": ["r²SCAN single point with band energies (8 atoms, 360 k-points, bands at 124 k-points): 17 s on 4 vCPUs (AMD EPYC).", "r²SCAN single point with band energies, 7 runs (8 atoms, 360 k-points): from 7 s (bands at 283 k-points) to 17 s (bands at 985 k-points) on 16 vCPUs, summing to 90 s.", "BoltzTraP2, band interpolation and Boltzmann transport, 4 runs (8 atoms, 5 bands): from 8 s (124 irreducible k-points) to 24 s (1,969 irreducible k-points) on 4 vCPUs (Intel Xeon), summing to 50 s.", "Together these used 28 vCPU-minutes."]}}